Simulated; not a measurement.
{"title": "On GaF₃(01-12) with one added GaF₃ unit, one Ga atom takes 2 HCOO in exchange for the surface's halide", "sort": "ligand exchange", "process": "A model of a step in thermal atomic layer etching. Materials and reagents are varied systematically, so this pair needn't be a known or workable etch.", "surface": "GaF₃(01-12) with one added GaF₃ unit. The reacting atom is the added Ga. It starts with 6 F as neighbours, of which 1 F is terminal.", "notation": "Each energy is that of its equation's right side less the left, so it's negative where energy is released. What isn't in square brackets is a gas.", "series": [{"series": "On fluorides and fluorinated surfaces, a metal atom takes 2 HCOO in exchange for the surface's halide", "what_changes": "the surface", "here": "GaF₃(01-12) with one added GaF₃ unit"}, {"series": "On surfaces of GaF₃, a metal atom takes 2 HCOO in exchange for the surface's halide", "what_changes": "the face or the site", "here": "GaF₃(01-12) with one added GaF₃ unit"}, {"series": "On GaF₃(01-12) with one added GaF₃ unit, one Ga atom takes 2 of an anionic ligand in exchange for the surface's halide", "what_changes": "the ligand", "here": "HCOO"}, {"series": "On GaF₃(01-12) with one added GaF₃ unit, one Ga atom takes one HCOO after another", "what_changes": "their number", "here": 2}], "method": {"slab": "The slab was cut from the crystal, at r²SCAN+rVV10's lattice, as a stoichiometric and nonpolar one whose ending the learned potential PET-MAD chose. Both its sides were relaxed in r²SCAN+rVV10 before its lowest atoms were held. One formula unit was then put on top, in the lowest place that the potential found, as a model of a rough surface. For this record DFT relaxed all but the 56 held atoms of the slab's 196 (Ga₄₉F₁₄₇), in a periodic cell of 14.21 by 14.21 Å at 86° (2.01 nm²) that is 32.5 Å high.", "dft": "Plane-wave PAW DFT in our DFT code, with a cutoff of 570 eV (around which the plane waves fade out), the Γ point alone, Gaussian smearing of 0.02 eV and a dipole correction. Each gas is one molecule in a box, at the same cutoff. Structures were converged on r²SCAN+rVV10's own forces, to 0.03 eV/Å unless a doubt says otherwise, by our optimiser, in which a learned potential only chooses the next point. Each energy is then a single point with a search for lower electronic states, magnetic ones included. The values in HSE06-D3(BJ), rev-vdW-DF2, RPBE and ωB97M-V are such single points on r²SCAN+rVV10's structures, and not those methods' own minima or saddles. RPBE has no dispersion term, so can put a state that dispersion binds, as it does a large adsorbed molecule, far too high.", "search": "Each changed surface was searched with the potential PET-MAD-S 1.6, learned from r²SCAN without spin, with D3(BJ) added, in 192 to 480 relaxations from random starts, short hot dynamics, ligands placed anew and hops of anions. Only forms in which every ligand is whole and bonded to the reacting atom, and no other metal atom has moved by over 1.6 Å, were counted. Those counts include a deeper search, from new starts and with more moves of anions, for the surface with 2 HCOO on its Ga atom and 2 F fewer and the surface without its Ga atom and 3 F. The vacancy was also searched without the limit on moves, which gained 0.1 eV at most. Molecules' shapes and spins were searched with the learned potential OrbMol-v2. DFT relaxed the lowest one or few of each, and its own lowest is given. A lower form may exist.", "crystal": "The bulk crystal is GaF₃ in the space group R-3c, relaxed in r²SCAN+rVV10, with a 5×5×5 mesh of k-points."}, "known_errors": ["This sort missed our check against the temperatures at which chlorosilanes and TiCl₄ begin to etch fluoride powders, which tests only an order. Over 17 cases, the energy of an atom's whole removal from one flat face in r²SCAN+rVV10 put 28 of 38 like pairs (74%) in the measured order, where the mark was 75% and chance gives 50%. Those cases rest on seven slabs, and no other ligand or sort of surface was tested.", "A search with twice the effort and another seed led DFT to a form of one of the changed surfaces over 0.1 eV lower in 11 of 46 repeated cases (by up to 1.33 eV). Those repeats were made without any deeper search. On halides, slabs with 1.5 to 2.1 times the atoms changed 12 cases' energies by 0.076 eV on average (2.1% of their mean size), and by at most 0.22. VASP, on the same structures and where it found the same total moments, changed 26 cases' energies by 0.035 eV on average (1.3% of their mean size), and by at most 0.18. A finer k-mesh changed 24 cases' energies by 0.007 eV on average (0.2% of their mean size), and by at most 0.08.", "With two or more ligands on the atom, one search alone can miss a far lower form. ", "Molecules and crystals passed our check of the changes between like cases, against measured or tabulated enthalpies, which include the vibrations that these energies lack. r²SCAN+rVV10's mean errors, with their shares of the enthalpies' mean size, were 0.17 eV (5%) for 19 sublimations of halides, 0.10 eV (9%) for 13 gaseous dimers and adducts, 0.31 eV (33%) for 9 gas reactions that each exchange two to four F for Cl (half of it from InF₃ alone) and 0.33 eV (35%) for 4 reactions that form gaseous acetylacetonates. In the first two groups its values mostly lie above the enthalpies. On r²SCAN+rVV10's structures the four shares were 4, 8, 50 and 52% in HSE06-D3(BJ); 11, 10, 39 and 46% in rev-vdW-DF2; 43, 42, 41 and 53% in RPBE; 4, 5, 35 and 24% in ωB97M-V.", "Energies are electronic ones, extrapolated to no smearing, with no zero-point, thermal or entropy terms and no spin–orbit coupling. They hold for this slab and coverage, and the slab's size wasn't varied for this case.", "These are differences between minima. No barrier was calculated, nor any decomposition of the ligands, and each gas is the one written molecule, though some would condense or form larger ones."], "values": [{"quantity": "energy to take up the last ligand from its acid", "definition": "[the surface with 1 HCOO on its Ga atom and 1 F fewer] + HCOOH → [the surface with 2 HCOO on its Ga atom and 2 F fewer] + HF", "eV": {"r²SCAN+rVV10": -0.64, "HSE06-D3(BJ)": -0.6, "rev-vdW-DF2": -0.55, "RPBE": -0.12, "ωB97M-V": -0.65}, "agreement": "The 4 methods with dispersion agree on the sign, and span 0.10 eV, or 16% of r²SCAN+rVV10's value. RPBE, without dispersion, has the same sign as r²SCAN+rVV10."}, {"quantity": "energy for the atom to leave with its ligands", "definition": "[the surface with 2 HCOO on its Ga atom and 2 F fewer] → [the surface without its Ga atom and 3 F] + GaF(HCOO)₂", "eV": {"r²SCAN+rVV10": 3.65, "HSE06-D3(BJ)": 3.21, "rev-vdW-DF2": 2.82, "RPBE": 1.11, "ωB97M-V": 3.58}, "agreement": "The 4 methods with dispersion agree on the sign, and span 0.83 eV, or 23% of r²SCAN+rVV10's value. RPBE, without dispersion, has the same sign as r²SCAN+rVV10."}, {"quantity": "energy for the atom to leave as its plain halide", "definition": "[the starting surface] → [the surface without its Ga atom and 3 F] + GaF₃", "eV": {"r²SCAN+rVV10": 3.0, "HSE06-D3(BJ)": 2.49, "rev-vdW-DF2": 2.16, "RPBE": 0.95, "ωB97M-V": 2.8}, "agreement": "The 4 methods with dispersion agree on the sign, and span 0.84 eV, or 28% of r²SCAN+rVV10's value. RPBE, without dispersion, has the same sign as r²SCAN+rVV10."}, {"quantity": "energy of the whole removal from this site", "definition": "[the starting surface] + 2 HCOOH → [the surface without its Ga atom and 3 F] + GaF(HCOO)₂ + 2 HF", "eV": {"r²SCAN+rVV10": 2.39, "HSE06-D3(BJ)": 1.95, "rev-vdW-DF2": 1.69, "RPBE": 0.73, "ωB97M-V": 2.24}, "agreement": "The 4 methods with dispersion agree on the sign, and span 0.70 eV, or 29% of r²SCAN+rVV10's value. RPBE, without dispersion, has the same sign as r²SCAN+rVV10."}, {"quantity": "energy of the whole removal from the bulk crystal", "definition": "[one Ga atom's share of the bulk crystal] + 2 HCOOH → GaF(HCOO)₂ + 2 HF", "eV": {"r²SCAN+rVV10": 2.31, "HSE06-D3(BJ)": 2.0, "rev-vdW-DF2": 1.75, "RPBE": 0.92, "ωB97M-V": 2.19}, "agreement": "The 4 methods with dispersion agree on the sign, and span 0.56 eV, or 24% of r²SCAN+rVV10's value. RPBE, without dispersion, has the same sign as r²SCAN+rVV10."}], "notes": ["In the search for the surface with 1 HCOO on its Ga atom and 1 F fewer, the learned potential met a form 0.99 eV below its own lowest, in which a ligand broke up or bonded to another atom than a metal's, and which DFT didn't calculate. That form was passed over, so the state may be metastable.", "In the search for the surface with 2 HCOO on its Ga atom and 2 F fewer, the learned potential met a form 0.39 eV below its own lowest, in which a ligand broke up or bonded to another atom than a metal's, and which DFT didn't calculate. That form was passed over, so the state may be metastable."], "states": {"about": "All of these are r²SCAN+rVV10's, unless a key names another method. An atom's number is its place in the cell, and a bonded neighbour is any atom within about 1.3 times the sum of the covalent radii. A slab's gap and edges are those of the whole thin slab at its k-points, surface states and underside included, so they aren't the material's own. Where a molecule has no bound empty level, its LUMO is a state of its box. The dipole is the whole cell's, and is positive where its positive end is on top. Numbers differ from state to state. Positions are those of the reacting atom, its ligands and their bonded neighbours, or of the atoms around a vacancy, with the vacuum along +z.", "each": [{"state": "the starting surface", "formula": "Ga₄₉F₁₄₇", "bonded_neighbours_Å": {"Ga193": "F195 1.72, F194 1.91, F196 1.93, F177 1.97, F184 1.98, F172 2.29"}, "bonds_that_tie_it_to_the_surface_Å": {"Ga193": [1.91, 1.93, 1.97, 1.98, 2.29]}, "bader_charges_e": {"Ga193": 2.18}, "gap_eV": {"r²SCAN+rVV10": 4.47, "HSE06-D3(BJ)": 6.02}, "band_edges_from_the_vacuum_eV": {"r²SCAN+rVV10": {"highest_filled": -10.18, "lowest_empty": -5.71}, "HSE06-D3(BJ)": {"highest_filled": -11.37, "lowest_empty": -5.35}}, "dipole_e_Å": 0.08, "positions_Å": "F172 0.56 9.53 14.96; F177 -1.67 8.30 16.71; F184 1.10 10.98 16.79; Ga193 -0.15 9.48 17.13; F194 -1.40 10.79 16.54; F195 -0.20 9.50 18.85; F196 1.08 8.05 16.71"}, {"state": "the surface with 1 HCOO on its Ga atom and 1 F fewer", "formula": "Ga₄₉CHO₂F₁₄₆", "other_starts_relaxed_by_dft_lie_higher_by_eV": [0.13, 0.26, 0.28], "bonded_neighbours_Å": {"Ga193": "F195 1.72, F194 1.87, F177 2.00, F184 2.01, O198 1.87"}, "bonds_that_tie_it_to_the_surface_Å": {"Ga193": [1.87, 2.0, 2.01]}, "ligands'_bonds_to_metal_atoms_Å": ["HCOO: O196–Ga44 1.88, O198–Ga193 1.87"], "rise_from_its_starting_place_Å": 0.37, "bader_charges_e": {"Ga193": 2.17, "O196": -1.25, "O198": -1.26, "sum over the ligands": -0.61}, "gap_eV": {"r²SCAN+rVV10": 4.28, "HSE06-D3(BJ)": 5.72}, "dipole_e_Å": 0.46}, {"state": "the surface with 2 HCOO on its Ga atom and 2 F fewer", "formula": "Ga₄₉C₂H₂O₄F₁₄₅", "other_starts_relaxed_by_dft_lie_higher_by_eV": [0.39, 0.39, 0.5], "bonded_neighbours_Å": {"Ga192": "F194 1.73, F183 1.93, F193 1.96, O197 1.89, O201 1.92"}, "bonds_that_tie_it_to_the_surface_Å": {"Ga192": [1.93, 1.96]}, "ligands'_bonds_to_metal_atoms_Å": ["HCOO: O195–Ga44 1.89, O197–Ga192 1.89", "HCOO: O199–Ga15 1.90, O201–Ga192 1.92"], "rise_from_its_starting_place_Å": 0.56, "bader_charges_e": {"Ga192": 2.15, "O195": -1.26, "O197": -1.26, "O199": -1.23, "O201": -1.27, "sum over the ligands": -1.26}, "gap_eV": {"r²SCAN+rVV10": 4.23, "HSE06-D3(BJ)": 5.5}, "band_edges_from_the_vacuum_eV": {"r²SCAN+rVV10": {"highest_filled": -9.32, "lowest_empty": -5.1}, "HSE06-D3(BJ)": {"highest_filled": -10.23, "lowest_empty": -4.72}}, "dipole_e_Å": 0.73, "positions_Å": "Ga15 -2.34 7.72 15.02; Ga44 1.23 7.71 14.90; F183 1.12 11.63 16.73; Ga192 0.12 10.29 17.69; F193 -1.36 10.98 16.60; F194 -0.26 11.07 19.19; O195 1.81 7.42 16.68; C196 2.10 8.12 17.68; O197 1.68 9.28 17.97; H198 2.78 7.67 18.40; O199 -2.92 8.16 16.78; C200 -2.17 8.60 17.69; O201 -0.92 8.68 17.59; H202 -2.67 8.92 18.61"}, {"state": "HCOOH", "formula": "CH₂O₂", "bonded_neighbours_Å": {"H1": "O2 0.97"}, "bader_charges_e": {"H1": 0.59, "O4": -1.21}}, {"state": "HF", "formula": "HF", "bonded_neighbours_Å": {"H1": "F2 0.92"}, "bader_charges_e": {"H1": 0.72, "F2": -0.72}}, {"state": "the surface without its Ga atom and 3 F", "formula": "Ga₄₈F₁₄₄", "other_starts_relaxed_by_dft_lie_higher_by_eV": [0.28, 0.46], "bonded_neighbours_Å": {"F172": "Ga44 1.84, Ga48 1.94", "F184": "Ga48 1.74", "F177": "Ga15 1.74", "Ga44": "F173 1.83, F96 1.84, F172 1.84, F171 1.85, F175 1.85", "Ga29": "F78 1.83, F135 1.84, F116 1.84, F77 1.85, F97 1.85"}, "gap_eV": {"r²SCAN+rVV10": 4.49, "HSE06-D3(BJ)": 6.03}, "dipole_e_Å": 0.01, "positions_Å": "Ga29 -2.14 11.32 14.68; Ga44 1.17 7.77 14.68; F172 1.01 9.45 15.44; F177 -2.69 8.33 16.70; F184 1.10 11.87 16.70"}, {"state": "GaF(HCOO)₂", "formula": "GaC₂H₂O₄F", "bonded_neighbours_Å": {"Ga1": "F2 1.73, O7 1.97, O5 1.97, O3 2.03, O9 2.04, C8 2.32, C4 2.32"}, "bader_charges_e": {"Ga1": 2.0, "F2": -0.72, "O3": -1.22, "O5": -1.21, "O7": -1.21, "O9": -1.22}, "homo_lumo_gap_eV": {"r²SCAN+rVV10": 6.16, "HSE06-D3(BJ)": 7.54}, "positions_Å": "Ga1 8.39 8.86 8.00; F2 9.02 9.28 6.44; O3 8.33 6.83 8.08; C4 7.08 6.95 8.10; O5 6.57 8.11 8.08; H6 6.43 6.07 8.12; O7 9.56 9.17 9.56; C8 8.96 10.28 9.75; O9 8.03 10.61 8.98; H10 9.27 10.92 10.58"}, {"state": "GaF₃", "formula": "GaF₃", "bonded_neighbours_Å": {"Ga1": "F4 1.72, F2 1.72, F3 1.72"}, "bader_charges_e": {"Ga1": 2.07, "F4": -0.69}}]}, "run_times": ["r²SCAN+rVV10 relaxation in our DFT code, with the learned potential PET-MAD choosing the steps, 15 runs (192 to 202 atoms): 109 to 730 s each on 16 vCPUs (AMD EPYC, Intel Xeon).", "r²SCAN+rVV10 single point in our DFT code, with a search for lower electronic states, 15 runs (192 to 202 atoms): 132 to 996 s each on 16 vCPUs (AMD EPYC, AMD EPYC 9755, Intel Xeon, Intel Xeon 6975P-C).", "search for low forms with the learned potential PET-MAD and D3(BJ), 8 runs (192 to 202 atoms): 2,432 to 5,739 s each on 16 vCPUs (AMD EPYC, Intel Xeon).", "rev-vdW-DF2 single point in our DFT code, with a search for lower electronic states, 5 runs (192 to 202 atoms): 103 to 197 s each on 16 vCPUs (AMD EPYC, Intel Xeon, Intel Xeon 6975P-C).", "RPBE single point in our DFT code, with a search for lower electronic states, 5 runs (192 to 202 atoms): 83 to 146 s each on 16 vCPUs (AMD EPYC, Intel Xeon).", "HSE06-D3(BJ) single point in our DFT code, with a search for lower electronic states, 3 runs (192 to 196 atoms): 747 to 936 s each on 16 vCPUs (Intel Xeon).", "a run of our DFT code that needed more memory, 3 runs (192 to 196 atoms): 757 to 2,303 s each on 16 vCPUs (AMD EPYC, Intel Xeon).", "ωB97M-V single point in our DFT code, with a search for lower electronic states, 3 runs (192 to 196 atoms): 1,040 to 5,273 s each on 32 vCPUs (AMD EPYC, Intel Xeon).", "HSE06-D3(BJ) single point in our DFT code, with a search for lower electronic states, 2 runs (199 to 202 atoms): 27 to 30 s each on one H100.", "ωB97M-V single point in our DFT code, with a search for lower electronic states, 2 runs (199 to 202 atoms): 72 s each on one H100.", "search for a molecule's low forms with the learned potential OrbMol-v2, 4 runs (2 to 10 atoms): 11 to 16 s each on 8 vCPUs (AMD EPYC).", "r²SCAN+rVV10 relaxation of a molecule in our DFT code, with the learned potential OrbMol-v2 choosing the steps, 4 runs (2 to 10 atoms): 12 to 23 s each on 16 vCPUs (AMD EPYC).", "r²SCAN+rVV10 single point of a molecule in our DFT code, with a search for lower electronic states, 4 runs (2 to 10 atoms): 29 to 41 s each on 8 vCPUs (AMD EPYC).", "rev-vdW-DF2 single point of a molecule in our DFT code, with a search for lower electronic states, 4 runs (2 to 10 atoms): 18 to 29 s each on 8 vCPUs (AMD EPYC).", "RPBE single point of a molecule in our DFT code, with a search for lower electronic states, 4 runs (2 to 10 atoms): 9 to 18 s each on 8 vCPUs (AMD EPYC).", "HSE06-D3(BJ) single point of a molecule in our DFT code, with a search for lower electronic states, 3 runs (2 to 5 atoms): 19 to 28 s each on 8 vCPUs (AMD EPYC).", "ωB97M-V single point of a molecule in our DFT code, with a search for lower electronic states, 3 runs (2 to 5 atoms): 61 to 72 s each on 8 vCPUs (AMD EPYC).", "HSE06-D3(BJ) single point of a molecule in our DFT code, with a search for lower electronic states (10 atoms): 9 s on one H200.", "ωB97M-V single point of a molecule in our DFT code, with a search for lower electronic states (10 atoms): 17 s on one H200.", "r²SCAN+rVV10 single point of the bulk crystal in our DFT code, with a search for lower electronic states (8 atoms): 5 s on 16 vCPUs (AMD EPYC).", "rev-vdW-DF2 single point of the bulk crystal in our DFT code, with a search for lower electronic states (8 atoms): 5 s on 16 vCPUs (AMD EPYC).", "RPBE single point of the bulk crystal in our DFT code, with a search for lower electronic states (8 atoms): 4 s on 16 vCPUs (AMD EPYC).", "HSE06-D3(BJ) single point of the bulk crystal in our DFT code, with a search for lower electronic states (8 atoms): 56 s on 16 vCPUs (AMD EPYC).", "ωB97M-V single point of the bulk crystal in our DFT code, with a search for lower electronic states (8 atoms): 18 s on one H200."]}